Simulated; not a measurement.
{"material": "AlN with Be on 8.33% of the cation sites and Ti on 8.33% of the cation sites, stress-free", "series": ["AlN with 4 X on cation sites and 4 Ti on cation sites, in a cell of 48 formula units, stress-free: the element X changes", "AlN with n Be on cation sites and n Ti on cation sites, in a cell of 48 formula units, stress-free: the number n changes", "AlN with 4 Be on cation sites and 4 X on cation sites, in a cell of 48 formula units, stress-free: the element X changes"], "method": "Plane-wave PAW DFT in our DFT code, with static nuclei, in a neutral periodic cell of 48 formula units, Al40Be4Ti4N48. Structures were searched with the learned potential PET-MAD, which also proposed the steps, and relaxed on r²SCAN+rVV10's forces at the k-point (¼, ¼, ¼). Values in r²SCAN, PBEsol and LDA are each relaxed again in that functional, on its own lattice, and HSE06's are single points on the r²SCAN+rVV10 structures. Energies, gaps and charges are taken on four k-points that include Γ, after a search for lower electronic states, which also tries spin in the main method, and in the others if the gap is narrow. A gap is between the last filled and the first empty level there, a defect's included. The smooth cutoff is centred at 570 eV, or 510 eV in HSE06. The cell's size and c/a are free, and it keeps its hexagonal or cubic shape. The cations are in one fixed quasi-random arrangement. Coordinations are Hoppe's effective ones, with their weighted bond lengths. The layered structure is the wurtzite's own cell, relaxed with each column's mean buckling held at zero, so it needn't be a minimum. Rock salt and zinc blende have a quasi-random arrangement of their own. Two cells' levels are lined up by the mean electrostatic potential at their N atoms. There is no vibrational, surface or interface energy.", "known_errors": ["The checks against measurements give mean differences, for r²SCAN+rVV10 unless another method is named. Our marks were set beforehand. A value's is in brackets, and changes between compositions or stresses have to be within 50% of their size, with 80% going the right way.", "The lattice constant a, against AlScN and GaScN films: 0.8% off on 13 values (mark 1%); the changes are 31% off; 9 of 9 go the right way. This met our marks.", "The ratio c/a, against AlScN, AlBN, GaScN and ZnMgO films: 0.9% off on 20 values (mark 1.5%); the changes are 33% off; 12 of 12 go the right way. This met our marks.", "The HSE06 gap, against AlScN, AlBN, AlYN and ZnMgO films: 12% off on 13 values (mark 10%); the changes are 39% off; 7 of 8 go the right way. This missed our marks.", "The dopant's share past which rock salt is lower than wurtzite, against where it first appears in films: 33% off on 4 values (mark 25%). This missed our marks. It's 49% against 35 to 40% in AlScN, 37% against 58% in ZnMgO, and 19% against 30% in AlCrN.", "Other dopants weren't checked, nor the effects of vacancies or strain.", "VASP's r²SCAN+rVV10 differs by 1% on 7 energies (of 339 meV per formula unit on average).", "In undoped crystals, on 33 energies (of 350 meV per formula unit on average), the differences from the RPA are 3% for r²SCAN+rVV10, 5% for r²SCAN, 9% for PBEsol, 6% for LDA and 4% for HSE06.", "A doped cell's stress-free phases are searched twice, the second time harder. So a lower form may remain.", "Another quasi-random arrangement of the dopants changed 36 energies between phases by 5% on average, and 27 meV per formula unit at most."], "energy_over_the_wurtzite_phase_meV_per_formula_unit": {"layered hexagonal (held flat)": {"r²SCAN+rVV10": 159.4, "r²SCAN": 168.9, "PBEsol": 127.6, "LDA": 122.6, "HSE06": 158.1, "methods_agree_on_the_sign": "yes"}, "rock salt": {"r²SCAN+rVV10": 250.9, "r²SCAN": 291.0, "PBEsol": 164.3, "LDA": 147.4, "HSE06": 244.8, "methods_agree_on_the_sign": "yes"}, "zinc blende": {"r²SCAN+rVV10": 35.0, "r²SCAN": 35.2, "PBEsol": 32.5, "LDA": 32.9, "HSE06": 38.9, "methods_agree_on_the_sign": "yes"}}, "lowest_of_these": {"r²SCAN+rVV10": "wurtzite", "r²SCAN": "wurtzite", "PBEsol": "wurtzite", "LDA": "wurtzite", "HSE06": "wurtzite"}, "changes": {"from": "AlN, stress-free", "the layered hexagonal (held flat) phase's energy over the wurtzite phase's, in meV per formula unit": {"r²SCAN+rVV10": -58.0, "r²SCAN": -58.5, "PBEsol": -57.1, "LDA": -58.6, "HSE06": -57.8, "methods_agree_on_the_sign": "yes"}, "the rock salt phase's energy over the wurtzite phase's, in meV per formula unit": {"r²SCAN+rVV10": -50.0, "r²SCAN": -51.2, "PBEsol": -44.4, "LDA": -46.6, "HSE06": -45.6, "methods_agree_on_the_sign": "yes"}, "the zinc blende phase's energy over the wurtzite phase's, in meV per formula unit": {"r²SCAN+rVV10": -12.9, "r²SCAN": -13.1, "PBEsol": -12.0, "LDA": -12.2, "HSE06": -13.4, "methods_agree_on_the_sign": "yes"}, "the wurtzite phase's gap, in eV": {"r²SCAN+rVV10": -2.5, "r²SCAN": -2.5, "PBEsol": -2.03, "LDA": -2.35, "HSE06": -2.34, "methods_agree_on_the_sign": "yes"}, "the wurtzite phase's last filled and first empty levels, in eV": {"HSE06": [0.43, -1.91]}}, "phases": {"wurtzite": {"search": "PET-MAD relaxed 51 starts, of which 51 kept this phase, and r²SCAN+rVV10 refined 2.", "r²SCAN+rVV10": {"a_A": 3.107, "c_A": 4.929, "c_over_a": 1.586, "mean_u": 0.3839, "least_and_most_buckling_of_a_column_A": [0.54, 0.63], "volume_per_cation_site_A3": 20.61, "by_element": {"Al": {"coordination": 4.0, "bond_A": 1.886, "bader_charge_e": 2.5}, "Be": {"coordination": 3.9, "bond_A": 1.827, "bader_charge_e": 1.73}, "Ti": {"coordination": 4.0, "bond_A": 1.913, "bader_charge_e": 2.04}, "N": {"coordination": 4.0, "bond_A": 1.885, "bader_charge_e": -2.4}}}, "r²SCAN": {"a_A": 3.111, "c_A": 4.937}, "PBEsol": {"a_A": 3.115, "c_A": 4.933}, "LDA": {"a_A": 3.09, "c_A": 4.892}, "gap_eV": {"r²SCAN+rVV10": 2.39, "r²SCAN": 2.4, "PBEsol": 2.08, "LDA": 2.07, "HSE06": 3.29}}, "layered hexagonal (held flat)": {"r²SCAN+rVV10": {"a_A": 3.272, "c_A": 4.184, "c_over_a": 1.279, "mean_u": 0.5, "least_and_most_buckling_of_a_column_A": [0.0, 0.0], "volume_per_cation_site_A3": 19.39, "by_element": {"Al": {"coordination": 4.6, "bond_A": 1.938, "bader_charge_e": 2.53}, "Be": {"coordination": 3.7, "bond_A": 1.852, "bader_charge_e": 1.75}, "Ti": {"coordination": 4.6, "bond_A": 1.956, "bader_charge_e": 2.06}, "N": {"coordination": 4.5, "bond_A": 1.934, "bader_charge_e": -2.42}}}, "r²SCAN": {"a_A": 3.275, "c_A": 4.192}, "PBEsol": {"a_A": 3.282, "c_A": 4.183}, "LDA": {"a_A": 3.258, "c_A": 4.14}, "gap_eV": {"r²SCAN+rVV10": 1.46, "r²SCAN": 1.47, "PBEsol": 1.18, "LDA": 1.16, "HSE06": 2.41}, "last_filled_and_first_empty_levels'_shifts_from_the_wurtzite_phase_eV": {"HSE06": [1.09, 0.21]}}, "rock salt": {"search": "PET-MAD relaxed 51 starts, of which 51 kept this phase, and r²SCAN+rVV10 refined 4.", "r²SCAN+rVV10": {"a_A": 4.047, "volume_per_cation_site_A3": 16.57, "by_element": {"Al": {"coordination": 6.0, "bond_A": 2.017, "bader_charge_e": 2.54}, "Ti": {"coordination": 5.7, "bond_A": 2.033, "bader_charge_e": 2.11}, "Be": {"coordination": 3.3, "bond_A": 1.81, "bader_charge_e": 1.75}, "N": {"coordination": 5.7, "bond_A": 2.006, "bader_charge_e": -2.44}}}, "r²SCAN": {"a_A": 4.052}, "PBEsol": {"a_A": 4.052}, "LDA": {"a_A": 4.018}, "gap_eV": {"r²SCAN+rVV10": 1.67, "r²SCAN": 1.69, "PBEsol": 1.32, "LDA": 1.29, "HSE06": 2.54}, "last_filled_and_first_empty_levels'_shifts_from_the_wurtzite_phase_eV": {"HSE06": [0.64, -0.11]}}, "zinc blende": {"search": "PET-MAD relaxed 51 starts, of which 51 kept this phase, and r²SCAN+rVV10 refined 2.", "r²SCAN+rVV10": {"a_A": 4.357, "volume_per_cation_site_A3": 20.68, "by_element": {"Al": {"coordination": 4.0, "bond_A": 1.888, "bader_charge_e": 2.49}, "Ti": {"coordination": 4.0, "bond_A": 1.911, "bader_charge_e": 2.02}, "Be": {"coordination": 3.8, "bond_A": 1.823, "bader_charge_e": 1.73}, "N": {"coordination": 4.0, "bond_A": 1.886, "bader_charge_e": -2.39}}}, "r²SCAN": {"a_A": 4.362}, "PBEsol": {"a_A": 4.365}, "LDA": {"a_A": 4.33}, "gap_eV": {"r²SCAN+rVV10": 2.6, "r²SCAN": 2.62, "PBEsol": 2.22, "LDA": 2.21, "HSE06": 3.43}, "last_filled_and_first_empty_levels'_shifts_from_the_wurtzite_phase_eV": {"HSE06": [-0.07, 0.07]}}}, "r²SCAN+rVV10_structure_of_the_wurtzite_phase": {"cell_A": [[9.322, 0.0, 0.0], [0.0, 10.765, 0.0], [0.0, 0.0, 9.859]], "fractional_positions": {"Al": "0.9981 0.9988 0.9984; 0.1682 0.2483 0.9989; 0.0035 0.1632 0.2516; 0.1683 0.4123 0.2500; 0.0025 0.9986 0.5020; 0.1693 0.2427 0.5029; 0.0009 0.1650 0.7509; 0.1682 0.4160 0.7507; 0.0013 0.5008 0.9956; 0.1676 0.7523 0.9898; 0.0014 0.6695 0.2535; 0.1690 0.9220 0.2559; 0.0003 0.5014 0.5048; 0.1674 0.7567 0.5075; 0.0024 0.6679 0.7501; 0.1719 0.9173 0.7467; 0.3370 0.0006 0.9972; 0.5011 0.2467 0.9946; 0.3339 0.1637 0.2545; 0.4965 0.4093 0.2485; 0.4992 0.2440 0.5065; 0.3361 0.1666 0.7472; 0.3367 0.4997 0.9854; 0.4997 0.7563 0.9860; 0.4993 0.9263 0.2526; 0.4962 0.7594 0.5080; 0.4981 0.9195 0.7501; 0.8309 0.2435 0.9953; 0.6629 0.1617 0.2472; 0.6632 0.0000 0.5000; 0.8325 0.2450 0.5032; 0.6636 0.1654 0.7545; 0.8305 0.4148 0.7521; 0.6624 0.4975 0.9877; 0.8321 0.7547 0.9945; 0.8314 0.9225 0.2481; 0.6644 0.4976 0.5091; 0.8348 0.7536 0.5040; 0.6606 0.6647 0.7502; 0.8297 0.9190 0.7547", "Be": "0.3342 0.0012 0.5064; 0.5053 0.4109 0.7550; 0.3343 0.6722 0.7540; 0.6652 0.0000 0.0019", "Ti": "0.3314 0.6676 0.2402; 0.3359 0.5000 0.5097; 0.8341 0.4139 0.2454; 0.6663 0.6691 0.2469", "N": "0.0013 0.9995 0.1918; 0.1669 0.2490 0.1925; 0.9995 0.1662 0.4421; 0.1650 0.4149 0.4430; 0.9993 0.9987 0.6930; 0.1660 0.2504 0.6926; 0.0010 0.1665 0.9427; 0.1662 0.4164 0.9423; 0.0042 0.5021 0.1922; 0.1631 0.7533 0.1888; 0.0012 0.6673 0.4437; 0.1708 0.9192 0.4450; 0.9986 0.4992 0.6942; 0.1724 0.7469 0.6963; 0.9986 0.6671 0.9429; 0.1672 0.9184 0.9402; 0.3322 0.0007 0.1892; 0.4989 0.2477 0.1897; 0.3343 0.1627 0.4443; 0.5031 0.4140 0.4398; 0.3343 0.0019 0.6866; 0.5015 0.2554 0.6954; 0.3324 0.1669 0.9401; 0.5001 0.4136 0.9364; 0.3331 0.4962 0.1884; 0.5002 0.7561 0.1873; 0.3333 0.6705 0.4366; 0.4954 0.9199 0.4424; 0.3363 0.5023 0.6958; 0.4940 0.7484 0.6964; 0.3340 0.6676 0.9422; 0.5054 0.9217 0.9418; 0.6661 0.9993 0.1875; 0.8346 0.2463 0.1916; 0.6670 0.1671 0.4395; 0.8331 0.4166 0.4408; 0.6664 0.0007 0.6894; 0.8334 0.2491 0.6936; 0.6667 0.1606 0.9450; 0.8339 0.4148 0.9469; 0.6613 0.4978 0.1880; 0.8360 0.7511 0.1916; 0.6647 0.6664 0.4420; 0.8332 0.9169 0.4403; 0.6630 0.4967 0.6969; 0.8312 0.7492 0.6940; 0.6666 0.6662 0.9449; 0.8287 0.9196 0.9452"}}, "run_times": ["one phase's search with PET-MAD, and its r²SCAN+rVV10 relaxations in our DFT code, 6 runs (96 atoms): 82 to 256 s each on 8 vCPUs (AMD EPYC, AMD EPYC 9755).", "one route's r²SCAN+rVV10 relaxations and elastic bands in our DFT code, with starts and steps from PET-MAD (96 atoms): 683 s on 8 vCPUs (AMD EPYC 9755).", "r²SCAN+rVV10 single points in our DFT code, with a search for lower electronic states and Bader charges (96 atoms): 705 s on 8 vCPUs (AMD EPYC 9755).", "the phases, bands and saddle relaxed again in r²SCAN, in our DFT code, with steps from PET-MAD (96 atoms): 393 s on 8 vCPUs (AMD EPYC 9755).", "r²SCAN single points in our DFT code, with a search for lower electronic states (96 atoms): 240 s on 8 vCPUs (AMD EPYC 9755).", "the phases, bands and saddle relaxed again in PBEsol, in our DFT code, with steps from PET-MAD (96 atoms): 396 s on 8 vCPUs (AMD EPYC 9755).", "PBEsol single points in our DFT code, with a search for lower electronic states (96 atoms): 57 s on 8 vCPUs (AMD EPYC 9755).", "the phases, bands and saddle relaxed again in LDA, in our DFT code, with steps from PET-MAD (96 atoms): 339 s on 8 vCPUs (AMD EPYC 9755).", "LDA single points in our DFT code, with a search for lower electronic states (96 atoms): 64 s on 8 vCPUs (AMD EPYC 9755).", "HSE06 single points in our DFT code, with a search for lower electronic states (96 atoms): 34 s on one H100."]}